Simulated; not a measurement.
{"formula": "C12H8CdN8", "space_group": "C2/c", "property": "electric field gradients and quadrupole couplings", "method": {"name": "r²SCAN+rVV10", "program": "dft", "known_error": "In our tests on 74 crystals, 83 quadrupole couplings of various elements lay typically 10% from the measured ones, and within 25% four times in five, though small ones can be far off."}, "notes": ["The gradients are for atoms at rest. Vzz is the tensor's principal value of largest size. A coupling is the size of eQVzz/h, for the isotope's tabulated quadrupole moment Q (Stone, IAEA, INDC(NDS)-0833, 2021). A site's number counts its element's sites in the structure's order.", "Our tests had no ²H, and no ¹⁴N in a molecule. Where water or a CH₃, NH₃ or NH₄ group turns, a measured coupling is an average, and can be far smaller.", "The remaining notes are on the crystal's structure and ground state.", "r²SCAN makes azides too stable beside N₂. So an azide can seem stable though the real one would release energy by giving off N₂.", "The gap in r²SCAN+rVV10 is typically 20 to 30% too narrow, by our tests."], "caution": "Some of these results are doubtful; see the notes after them.", "values": {"sites": {"Cd": {"Vzz_1e21_V_per_m2": 4.26, "asymmetry": 0.83}, "C1": {"Vzz_1e21_V_per_m2": 2.97, "asymmetry": 0.39}, "C2": {"Vzz_1e21_V_per_m2": 2.19, "asymmetry": 0.89}, "C3": {"Vzz_1e21_V_per_m2": 2.88, "asymmetry": 0.16}, "C4": {"Vzz_1e21_V_per_m2": 3.15, "asymmetry": 0.68}, "C5": {"Vzz_1e21_V_per_m2": 3.96, "asymmetry": 0.15}, "C6": {"Vzz_1e21_V_per_m2": 3.17, "asymmetry": 0.14}, "N1": {"Vzz_1e21_V_per_m2": 6.38, "asymmetry": 0.28, "Vzz_axis": "towards a neighbouring N", "isotope": "14N", "quadrupole_coupling_size_MHz": 3.15, "highest_NQR_line_MHz": 2.59}, "N2": {"Vzz_1e21_V_per_m2": -7.3, "asymmetry": 0.1, "Vzz_axis": "at 58° to its shortest bond (to C)", "isotope": "14N", "quadrupole_coupling_size_MHz": 3.61, "highest_NQR_line_MHz": 2.8}, "N3": {"Vzz_1e21_V_per_m2": -1.03, "asymmetry": 0.27, "Vzz_axis": "towards a neighbouring N", "isotope": "14N", "quadrupole_coupling_size_MHz": 0.511, "highest_NQR_line_MHz": 0.417}, "N4": {"Vzz_1e21_V_per_m2": -1.85, "asymmetry": 0.46, "Vzz_axis": "at 86° to its shortest bond (to N)", "isotope": "14N", "quadrupole_coupling_size_MHz": 0.913, "highest_NQR_line_MHz": 0.791}, "H1": {"Vzz_1e21_V_per_m2": 2.86, "asymmetry": 0.07, "isotope": "2H", "quadrupole_coupling_size_MHz": 0.198, "highest_NQR_line_MHz": 0.152}, "H2": {"Vzz_1e21_V_per_m2": 2.82, "asymmetry": 0.08, "isotope": "2H", "quadrupole_coupling_size_MHz": 0.195, "highest_NQR_line_MHz": 0.15}, "H3": {"Vzz_1e21_V_per_m2": 2.74, "asymmetry": 0.04, "isotope": "2H", "quadrupole_coupling_size_MHz": 0.189, "highest_NQR_line_MHz": 0.144}, "H4": {"Vzz_1e21_V_per_m2": 2.88, "asymmetry": 0.06, "isotope": "2H", "quadrupole_coupling_size_MHz": 0.199, "highest_NQR_line_MHz": 0.152}}}, "structure": {"cell": {"a": 20.276, "b": 9.549, "c": 6.566, "beta": 108.26}, "sites": [["Cd", "4e", 0, 0.0979, 0.25], ["C", "8f", 0.0352, 0.3191, 0.7892], ["C", "8f", 0.0373, 0.4236, 0.2954], ["C", "8f", 0.0733, 0.5528, 0.3357], ["C", "8f", 0.1389, 0.2987, 0.428], ["C", "8f", 0.146, 0.5484, 0.4238], ["C", "8f", 0.1788, 0.4208, 0.4714], ["N", "8f", 0.0736, 0.0052, 0.068], ["N", "8f", 0.0704, 0.2996, 0.3403], ["N", "8f", 0.1289, 0.9489, 0.571], ["N", "8f", 0.1819, 0.0951, 0.0704], ["H", "8f", 0.064, 0.2217, 0.8172], ["H", "8f", 0.1631, 0.1966, 0.467], ["H", "8f", 0.1753, 0.3545, -0.044], ["H", "8f", 0.2345, 0.415, 0.5449]], "relaxed_in": "r²SCAN+rVV10", "starting_structure": "a measured one from the Crystallography Open Database"}, "ground_state": {"method": "r²SCAN+rVV10", "program": "dft", "energy_above_hull_meV_per_atom": 262, "magnetic_order": "none"}, "notes_on_the_results": {"notes": ["By Löwdin's projections, N1's p orbital along the axis of Vzz holds 1.18 electrons, and the two across it 1.45 each on average; N2's p orbital along the axis of Vzz holds 1.59 electrons, and the two across it 1.19 each on average; N4's p orbital along the axis of Vzz holds 1.27 electrons, and the two across it 1.22 each on average. These counts move charge from anions to cations, so they compare only between sites with like neighbours, and to about 0.03 electron. In our tests such counts followed large changes of a gradient, but not always those of about 10%.", "Where the asymmetry is near 1, Vzz's sign and axis say little.", "The remaining notes are on the crystal's structure and ground state.", "The crystal's relaxation moved far from the starting structure.", "Its volume ends 8% smaller and its cell's b ends 7% shorter than in the measured structure from which it began. The calculation leaves out thermal and zero-point expansion."]}, "run_times": {"this_property": ["r²SCAN+rVV10 single point with electric field gradients (58 atoms, 64 k-points): 21 s on 16 vCPUs (AMD EPYC).", "r²SCAN+rVV10 single point (58 atoms, 64 k-points): 33 s on 16 vCPUs (AMD EPYC).", "Together these used 14 vCPU-minutes."]}}